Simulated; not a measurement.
{"formula": "Ca4AsPO", "space_group": "I4mm", "property": "infrared spectrum", "method": {"name": "r²SCAN, from the harmonic vibrations at Γ and the Born charges", "program": "dft", "known_error": "In our tests of r²SCAN on 200 measured infrared and Raman lines of 41 crystals, half of the frequencies were within 1.6% and nine in ten within 7%, soft ones worst, but no intensity was compared with a measurement."}, "notes": ["By symmetry, the optical modes are B1, seen in Raman spectra alone; and 5A1 + 6E, seen in both Raman and infrared spectra.", "Only a few kinds of bond are examined in naming a mode's motion, so it may also stretch others.", "The lines are at their harmonic, transverse frequencies. Stability away from Γ wasn't calculated. Intensities are areas, averaged over directions and for a mole of the formula as it's written. A relative one has the largest as 100, and is null where symmetry forbids the line. Brackets give the direction of the field that is absorbed. Only the main shares of the kinetic energy are given.", "The remaining notes are on the crystal's structure and ground state.", "The gap in r²SCAN is typically 20 to 30% too narrow, by our tests."], "values": {"infrared_active_lines": 11, "strongest_line_cm-1": 445, "its_intensity_km_per_mol": 1276, "total_intensity_km_per_mol": 4576, "highest_polar_longitudinal_frequency_cm-1": 487, "lines": [{"frequency_cm-1": 105, "symmetry": "E (⊥ c)", "relative_intensity": 55, "raman_active": true, "kinetic_energy": "Ca 69%, As 30%"}, {"frequency_cm-1": 127, "symmetry": "E (⊥ c)", "relative_intensity": 0, "raman_active": true, "kinetic_energy": "As 40%, Ca 34%, P 24%"}, {"frequency_cm-1": 129, "symmetry": "A1 (∥ c)", "relative_intensity": 37, "raman_active": true, "kinetic_energy": "Ca 51%, O 48%"}, {"frequency_cm-1": 134, "symmetry": "E (⊥ c)", "relative_intensity": 0, "raman_active": true, "kinetic_energy": "Ca 96%"}, {"frequency_cm-1": 141, "symmetry": "B1", "relative_intensity": null, "raman_active": true, "kinetic_energy": "Ca 100%"}, {"frequency_cm-1": 173, "symmetry": "E (⊥ c)", "relative_intensity": 79, "raman_active": true, "kinetic_energy": "P 60%, Ca 39%"}, {"frequency_cm-1": 182, "symmetry": "A1 (∥ c)", "relative_intensity": 16, "raman_active": true, "kinetic_energy": "As 68%, Ca 27%"}, {"frequency_cm-1": 216, "symmetry": "A1 (∥ c)", "relative_intensity": 8, "raman_active": true, "kinetic_energy": "Ca 94%"}, {"frequency_cm-1": 256, "symmetry": "A1 (∥ c)", "relative_intensity": 39, "raman_active": true, "kinetic_energy": "P 82%"}, {"frequency_cm-1": 259, "symmetry": "E (⊥ c)", "relative_intensity": 19, "raman_active": true, "kinetic_energy": "Ca 81%, O 18%"}, {"frequency_cm-1": 315, "symmetry": "A1 (∥ c)", "relative_intensity": 5, "raman_active": true, "kinetic_energy": "Ca 57%, O 36%"}, {"frequency_cm-1": 445, "symmetry": "E (⊥ c)", "relative_intensity": 100, "raman_active": true, "kinetic_energy": "O 74%, Ca 25%", "motion": "stretches Ca–O"}]}, "structure": {"cell": {"a": 4.508, "c": 15.245}, "sites": [["Ca", "2a", 0, 0, 0], ["Ca", "2a", 0, 0, 0.3455], ["Ca", "4b", 0, 0.5, 0.1679], ["As", "2a", 0, 0, 0.8071], ["P", "2a", 0, 0, 0.5342], ["O", "2a", 0, 0, 0.164]], "relaxed_in": "r²SCAN", "starting_structure": "a calculated one from the Alexandria database"}, "ground_state": {"method": "r²SCAN", "program": "dft", "energy_above_hull_meV_per_atom": 1, "magnetic_order": "none"}, "notes_on_the_results": {"notes": ["The Born charges, as means over directions and each element's atoms, are 2.31 for Ca, −3.01 for As, −3.15 for P and −3.06 for O."]}, "run_times": {"this_property": ["r²SCAN DFPT Γ-point phonons, permittivity and Born charges with their ground state (7 atoms, 100 k-points, 600-point k-mesh for the density and further k-points of its own for the field's response): 45 s on 16 vCPUs (Intel Xeon)."]}}